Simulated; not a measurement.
{"material": "amorphous La₃₅Al₃₃Hf₃₂ oxide", "nominal_atomic_percent": {"Al": 12.41, "Hf": 12.03, "La": 13.16, "O": 62.41}, "how_its_cells_were_made": "The learned potential PET-MAD-S 1.6 cooled 6 melts of about 102 atoms (starting temperature 4000 to 4500 K) at 88 to 99 K/ps, with its pressure corrected to DFT's, to 45% of their starting temperature, and then to 300 K in a few ps. VASP, in r²SCAN+rVV10 without spin, then relaxed each glass's atoms and volume at 0 K. Springs kept the hot anions from pairing. So fast a quench leaves more disorder than a real glass has, and the composition may really crystallise or unmix.", "cell": "Number 1 of 6. One cell's values scatter about the glass's.", "atoms_in_the_cell": {"Al": 13, "Hf": 12, "La": 13, "O": 63}, "structure": {"method": "A learned potential's quench, last relaxed in r²SCAN+rVV10 by our DFT code.", "cubic_cell_side_angstrom": 11.135, "positions_angstrom": {"Al": [[10.87, 1.17, 6.4], [6.67, 1.43, 9.84], [10.71, 3.72, 4.95], [5.34, 6.24, 0.14], [7.67, 2.69, 2.65], [0.16, 6.85, 5.14], [1.66, 9.64, 10.0], [1.76, 4.7, 8.96], [9.29, 1.48, 11.13], [4.68, 3.99, 9.72], [7.02, 7.92, 2.41], [2.48, 5.53, 5.93], [10.03, 10.7, 8.94]], "Hf": [[5.36, 10.57, 7.67], [5.67, 5.06, 2.94], [4.74, 10.02, 0.34], [2.03, 7.1, 0.03], [9.74, 0.79, 3.38], [8.01, 5.63, 5.61], [3.29, 1.77, 6.17], [5.33, 7.79, 5.18], [5.24, 4.29, 6.51], [2.94, 7.85, 3.06], [10.24, 2.98, 8.65], [9.14, 5.76, 2.58]], "La": [[5.83, 10.99, 3.64], [10.71, 7.13, 8.43], [7.68, 5.15, 9.48], [7.75, 8.87, 10.31], [4.33, 7.25, 8.46], [8.8, 9.08, 5.64], [4.61, 2.33, 1.03], [1.89, 1.6, 10.03], [7.7, 1.73, 6.45], [10.59, 8.91, 2.06], [1.41, 4.17, 2.27], [2.08, 0.43, 2.79], [2.15, 9.53, 5.93]], "O": [[0.11, 2.41, 3.84], [10.77, 2.18, 10.46], [4.22, 0.06, 1.9], [5.33, 9.51, 9.42], [8.95, 10.09, 3.35], [6.61, 10.71, 5.98], [5.67, 4.51, 11.09], [8.93, 7.04, 9.78], [4.52, 8.9, 6.77], [1.99, 5.8, 7.62], [9.89, 0.18, 5.39], [1.41, 0.86, 6.15], [9.79, 4.83, 8.61], [6.97, 7.26, 6.36], [8.18, 2.43, 10.0], [9.72, 6.54, 6.21], [10.24, 2.85, 6.41], [7.49, 6.49, 3.78], [8.13, 1.86, 4.15], [6.34, 9.19, 1.28], [1.77, 6.55, 1.94], [3.98, 4.25, 2.34], [6.21, 4.55, 4.81], [8.59, 7.55, 1.58], [3.21, 3.82, 5.97], [4.52, 6.65, 3.7], [6.25, 7.01, 10.01], [1.02, 3.18, 8.37], [4.01, 9.16, 4.28], [8.81, 1.73, 1.67], [9.29, 4.57, 4.35], [9.29, 9.31, 8.18], [6.93, 0.5, 8.4], [11.07, 0.1, 2.06], [2.3, 8.23, 9.21], [6.01, 2.21, 2.73], [5.29, 2.27, 6.52], [5.99, 6.62, 1.67], [2.98, 3.77, 9.84], [1.52, 9.3, 3.42], [5.25, 4.95, 8.41], [3.49, 8.45, 1.15], [3.63, 0.35, 7.6], [0.68, 8.67, 0.0], [5.2, 2.36, 9.65], [0.99, 5.75, 10.14], [10.39, 7.11, 3.64], [3.69, 0.86, 4.55], [9.89, 1.01, 7.92], [6.1, 0.45, 0.03], [4.27, 6.15, 6.23], [2.21, 2.19, 1.2], [6.64, 8.78, 3.96], [2.87, 10.7, 10.69], [0.18, 8.44, 6.12], [7.4, 4.24, 7.02], [0.65, 10.67, 9.06], [2.06, 7.07, 4.95], [0.79, 5.01, 5.11], [3.75, 6.27, 10.6], [7.57, 4.37, 2.18], [10.52, 4.79, 1.64], [9.23, 10.94, 10.52]]}}, "density": {"method": "The volume that VASP's r²SCAN+rVV10 gave after the learned potential's quench.", "known_error": "It was 4% from the measured density (root mean square) in 45 oxide glasses and dense films.", "g_per_cm3": 6.38}, "thermal_conductivity": {"method": "Calculated by the harmonic theory of Allen and Feldman, in r²SCAN+rVV10 without spin, by our plane-wave PAW DFT code. That relaxed the cell's atoms again at its volume, to 0.003 eV/Å, and found its force constants by perturbation theory, at 500 eV and Γ. They were interpolated to 4×4×4 wavevectors, with the long-ranged forces of the Born charges. A mode's diffusivity sums its couplings to the others by the heat flux, and we gave that sum's delta function a Gaussian's standard deviation of 1.1 meV, which is four spacings of the lower half of the modes. The modes have Bose–Einstein statistics, and the structure is frozen at every temperature. Anharmonicity, the long free paths of sound waves, any electrons' heat and a film's interfaces are left out.", "known_error": "It usually reads low, and it failed its check on films. For about 55 bulk oxide glasses at room temperature, it gave a median 0.8 of the measured value, and 0.65 to 1.1 for eight in ten. About a quarter of those were measured as diffusivities, which we multiplied by our own heat capacities. For 19 oxide and nitride films the median was 0.8 too, but that range was 0.5 to 1.6, and it predicted the changes between one laboratory's films no better than assuming none. In–Zn and In–Ga–Zn oxides read 0.45 to 0.75, and no oxide of Hf or Zr could be checked. Other temperatures are nearly unchecked, and the cold values can be much lower still, as Si₃N₄'s was at 100 K.", "cautions": ["Some of these results are doubtful; see the notes after them."], "at_300_k_w_per_m_k": 0.752, "along_x_y_and_z_at_300_k_w_per_m_k": [0.792, 0.776, 0.688], "by_temperature_w_per_m_k": {"100 K": 0.372, "150 K": 0.515, "200 K": 0.621, "250 K": 0.698, "300 K": 0.752, "400 K": 0.819, "500 K": 0.857, "600 K": 0.879}, "notes_on_the_results": {"cautions": ["In this cell, some interpolated modes away from Γ are imaginary, and are left out."]}}, "dielectric_response": {"method": "Perturbation theory in r²SCAN+rVV10 by our DFT code, on a shifted 2×2×2 mesh, with the ions' part from the harmonic modes at Γ. One soft mode can dominate that part in a cell.", "known_error": "These weren't themselves checked against measurements. In 356 oxide cells both constants were a median 2% above those of a method in VASP, whose static constant erred by about 25% against measured oxides. That one was 1.6 to 1.8 times too high for five of nine films with much La or Zr, and only 0.4 to 0.6 of the four highest measured constants, those of Nb₂O₅, SrTa₂O₆, LaLuO₃ and a bismuth borate.", "electronic_dielectric_constant": 3.78, "static_dielectric_constant": 18.8, "mean_born_charges_e": {"Al": 2.8, "Hf": 4.62, "La": 4.09, "O": -2.3}}, "run_times": ["r²SCAN+rVV10 relaxation, perturbation theory with a field and Allen–Feldman sums in our DFT code (101 atoms): 652 s on 16 vCPUs (AMD EPYC)."]}